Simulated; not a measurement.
{"formula": "Ta2NbB4", "space_group": "Immm", "property": "Bader charges", "method": {"name": "r²SCAN, with Bader's analysis of the density", "program": "our DFT code", "known_error": "In our tests on over 100 crystals, our DFT code's and VASP's mean charges of an element differed by 0.01 e in the median, and by about 0.3 e at most, in perchlorates, where our DFT code's match a calculation with all the electrons."}, "notes": ["Sites are numbered by element in the order of the structure's list, and are given only where an element's atoms differ by 0.05 e or more.", "A Bader charge is not an oxidation state: in a salt it's usually smaller, and in an alloy it also counts how the atoms share the space.", "Our own script averages the atoms' charges, and gives any maximum of the density on a bond between two like atoms of a non-metal or metalloid to those atoms.", "Electrons between the atoms, as in an electride, count as an atom's unless the density has a maximum there.", "The values leave out spin–orbit coupling."], "values": {"mean_charges_e": {"Ta": 1.16, "Nb": 1.42, "B": -0.94}, "charges_of_unlike_sites_e": {"B1": -1.05, "B2": -0.83}, "mean_basin_volumes_Å3": {"Ta": 12.8, "Nb": 11.3, "B": 8.9}}, "structure": {"cell": {"a": 3.137, "b": 3.295, "c": 14.027}, "sites": [["Ta", "4i", 0, 0, 0.1852], ["Nb", "2b", 0, 0.5, 0.5], ["B", "4i", 0, 0, 0.3662], ["B", "4j", 0.5, 0, 0.4356]], "relaxed_in": "r²SCAN", "starting_structure": "a calculated one, made by putting other elements into a structure from the Materials Project or the Crystallography Open Database and relaxing it with the learned potential PET-OMat"}, "ground_state": {"method": "r²SCAN", "program": "our DFT code", "energy_above_hull_meV_per_atom": 0, "magnetic_order": "none"}, "run_times": {"this_property": ["Our DFT code, r²SCAN single point with Bader charges (7 atoms, 1,296 k-points): 22 s on 4 vCPUs (AMD EPYC)."]}}